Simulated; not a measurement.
{"formula": "CuInSiS4", "space_group": "I-4", "property": "spin–orbit splittings at the band edges", "method": {"name": "r²SCAN with spin–orbit coupling", "program": "dft", "known_error": "In our tests on 11 semiconductors with no atom heavier than tellurium, r²SCAN's split-off energies were typically 5% under the measured ones (in Carrier and Wei, arXiv:cond-mat/0403409), while its gaps are usually too narrow, and its spin splittings have had only one test against measurement (Sakano et al., arXiv:1205.3005)."}, "notes": ["The bands, and so the gap, were made self-consistent with spin–orbit coupling, with no atom moved.", "Coordinates of k are in the reciprocal axes of the conventional cell.", "The remaining notes are on the crystal's structure and ground state.", "r²SCAN puts Cu's and Ag's filled d levels too high, so such a compound's gap is typically 0.6 to 1.1 eV too narrow, and can close."], "values": {"r²SCAN_gap_without_the_coupling_eV": 1.84, "r²SCAN_gap_with_the_coupling_eV": 1.83, "valence_top_at": "near k = (0.46, 0.5, 0)", "conduction_bottom_at": "Γ", "valence_spin_splitting_meV": 6, "valence_spin_splitting_coefficient_α_eV_Å": 0.17, "conduction_spin_splitting_meV": 0, "conduction_spin_splitting_coefficient_α_eV_Å": "under 0.05"}, "structure": {"cell": {"a": 5.597, "c": 9.74}, "sites": [["Cu", "2a", 0, 0, 0], ["In", "2b", 0, 0, 0.5], ["Si", "2c", 0, 0.5, 0.25], ["S", "8g", 0.2167, 0.2547, 0.1375]], "relaxed_in": "r²SCAN", "starting_structure": "a calculated one, made by putting other elements into a structure from the Materials Project or the Crystallography Open Database and relaxing it with the learned potential PET-OMat"}, "ground_state": {"method": "r²SCAN", "program": "dft", "energy_above_hull_meV_per_atom": 0, "magnetic_order": "none"}, "notes_on_the_results": {"notes": ["Without the coupling, neither edge is a threefold level that lies clear of the other bands, so no split-off energy is given.", "Spins at the valence edge: the band's two branches lie 6.3 meV apart. The edge lies 0.047 Å⁻¹ from the zone-boundary point k = (0.5, 0.5, 0), where time reversal makes them meet, and 1.9 meV higher than the band there. Near that point they part by 2αk, with a linear coefficient α of 0.17 eV Å roughly along [1 2 0] and next to nothing across it. The edge's offset is partly in a direction with less splitting, and parts the levels only as 0.020 Å⁻¹ would at the largest α. The spins keep mostly to one axis, along [2 −1 0]. Their component along it makes up 94% of their squared length, with each direction of k weighted by its splitting squared. The points that are equivalent to it, or nearly, have other axes, and over them all the share is 48%. Rashba's pattern makes up 34% of the spins' squared length, with the same weights.", "Spins at the conduction edge: the band's two branches lie within 1 meV of each other. Near Γ they have no splitting that is linear in k, or one with a coefficient under 0.05 eV Å. The fit gives about 0.038, which is too small to be resolved here."]}, "run_times": {"this_property": ["r²SCAN+SOC single point with band energies (7 atoms, 4×4×4 k-mesh, with a search for the band edges over many further k-points): 19 s on 16 vCPUs (AMD EPYC)."]}}